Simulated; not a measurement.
{"formula": "Ca5AuZn2", "space_group": "I4/mcm", "property": "Mössbauer parameters", "of": {"nucleus": "197Au"}, "method": {"name": "r²SCAN", "program": "dft", "known_error": "Those of linear gold(I) were 11 to 38% too small, and those of square-planar gold(III) up to 1.9 mm/s off, most of all where the measured one is near zero."}, "notes": ["Spin–orbit coupling is left out, which can move the gradients at and beside Au. In our tests it moved some heavy elements' by next to nothing, and Bi's in Bi₂Se₃ by over half.", "The line was fitted to shifts from −1.47 to +2.45 mm/s, so one outside that range may be further off."], "structure": {"cell": {"a": 7.557, "c": 15.951}, "sites": [["Ca", "4c", 0, 0, 0], ["Ca", "16l", 0.1761, 0.6761, 0.1499], ["Au", "4a", 0, 0, 0.25], ["Zn", "8h", 0.3863, 0.8863, 0]], "relaxed_in": "r²SCAN", "starting_structure": "a calculated one from the Alexandria database"}, "values": {"sites": {"Au": {"isomer_shift_mm_per_s": null, "quadrupole_splitting_mm_per_s": -1.27, "Vzz_1e21_V_per_m2": -12.0, "asymmetry": 0, "Vzz_axis": "along c"}}}, "ground_state": {"method": "r²SCAN", "program": "dft", "energy_above_hull_meV_per_atom": 14, "magnetic_order": "none"}, "notes_on_the_results": {"notes": ["The parameters are for atoms at rest. Velocities are for the γ ray of 77.3 keV. The splitting has the sign of eQVzz, for the ground level's tabulated quadrupole moment Q of +547 mb (Stone, IAEA, INDC(NDS)-0833, 2021).", "At Au the isomer shift comes out as +6.03 mm/s.", "By Löwdin's projections in the DFT code, Au's d orbitals hold 9.70 electrons, and dxy + dx²−y² − (dxz + dyz)/2 − dz² is −0.01, with z along the axis of Vzz. These counts move charge from anions to cations, so they compare only between sites with like neighbours, and to about 0.03 electron. A positive imbalance makes Vzz more positive, but uneven p orbitals, which aren't counted, often outweigh it.", "The isomer shift is against a source in Pt, from the density at the nucleus by a straight line that is fitted to the measured shifts of 12 sites. It misses those by nearly a fifth of their range, so the shift isn't given as a value."]}, "run_times": {"this_property": ["r²SCAN single point with electric field gradients (16 atoms, 400 k-points): 59 s on 4 vCPUs (Intel Xeon).", "r²SCAN single point with electric field gradients on a coarser k-mesh as a check (16 atoms, 200 k-points): 58 s on 4 vCPUs (Intel Xeon).", "r²SCAN single point (16 atoms, 200 k-points): 41 s on 4 vCPUs (AMD EPYC).", "Together these used 11 vCPU-minutes."]}}